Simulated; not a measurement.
{"material": "amorphous Si₆₅P₁₅Ca₁₀Y₁₀ oxide", "family": "silicate glasses and oxynitrides", "design": {"base": "Si", "second": "Y", "second_percent": 10, "third": "Ca", "third_percent": 10, "fourth": "P", "fourth_percent": 15, "nitrogen": 0}, "nominal_atomic_percent": {"Ca": 3.42, "O": 65.81, "P": 5.13, "Si": 22.22, "Y": 3.42}, "method": "One cell of this glass, which learned potentials quenched from the melt and DFT then relaxed. One cell's values scatter about the glass's. Springs kept the hot anions from pairing. So fast a quench leaves more disorder than a real glass has, and the composition may really crystallise or unmix. VASP then calculated the cells in r²SCAN+rVV10 at one k-point, without spin. A cell counts as relaxed if no force is over 0.15 eV/Å. A learned potential proposes how the ions follow a strain or a field, and directions in which it slides are pinned. That can leave one cell's modulus a fifth too high. The moduli are Voigt's averages, an upper bound. Neighbours are counted within 1.32 times the cation's usual distance to its three nearest anions, and their means are over the cations. The mean bond length averages each kind of bond's median. The formation energy is from the elements' crystals and molecules, whose runs had their own cutoff and k-meshes, with no correction. The electrons' responses are plain r²SCAN's. The spectrum is of independent electrons on a finer mesh, with the empty bands raised by HSE06's shift. Tauc's line is fitted where α is 30,000 to 200,000 per cm, and no gap is given where it ends well below the cells' lowest transitions. The index is at 633 nm, from ε∞ in a finite field, with that spectrum's dispersion.", "check_against_measurements": {"summary": "Against measurements on dense films and bulk glasses of oxides and oxynitrides, this method's mean error, and its root-mean-square error in a change, were: density 1% low and 5% (45 cases); Young's modulus 18% low and 21% (29 cases); index 1% high and 3% (34 cases); dielectric constant κ 3% low and 37% (76 cases); Tauc gap 13% low and 23% (31 cases, and 1 with no value). Over amorphous materials of all sorts, they were 1% high and 2% for 50 bond lengths, and 1% high and 13% for 53 coordination numbers. No formation energy or thermal conductivity was compared.", "properties": {"density": {"bar": "met", "least_change_taken_as_resolved": "12%"}, "Young's modulus": {"bar": "missed, with an error in a change of 21% (23% among films), against a bar of 11% and 64% for predicting no change", "least_change_taken_as_resolved": "26%"}, "refractive index": {"bar": "missed, with an error in a change of 4.1% among films, against a bar of 3.5% and 19% for predicting no change", "least_change_taken_as_resolved": "7%"}, "dielectric constant κ": {"bar": "missed, with an error in a change of 37% (45% among films), against a bar of 15% and 90% for predicting no change", "least_change_taken_as_resolved": "45%"}, "Tauc gap": {"bar": "missed, with an error in a change of 23%, against a bar of 9% and 39% for predicting no change", "least_change_taken_as_resolved": "26%"}, "mean bond length": {"bar": "missed, with an error in a change of 2.7% among films, against a bar of 2% and 22% for predicting no change", "least_change_taken_as_resolved": "4%"}, "mean coordination number": {"bar": "missed, with an error in a change of 13% (15% among films), against a bar of 10% and 69% for predicting no change", "least_change_taken_as_resolved": "17%"}}}, "atoms_in_the_cell": {"Ca": 4, "O": 65, "P": 5, "Si": 22, "Y": 3}, "density_g_per_cm3": 2.665, "youngs_modulus_gpa": 62.579, "mean_coordination": 4.353, "mean_bond_length_angstrom": 1.814, "formation_energy_ev_per_atom": -3.004, "static_dielectric_constant": 5.829, "refractive_index": 1.554, "tauc_gap_ev": 6.725, "bulk_modulus_gpa": 42.332, "shear_modulus_gpa": 24.959, "electronic_dielectric_constant": 2.385, "hse06_gap_between_levels_at_gamma_ev": 6.1, "failures": [], "structure_from_the_learned_potential": {"cubic_cell_side_angstrom": 11.182, "positions_angstrom": {"Ca": [[8.17, 9.914, 7.534], [4.517, 9.998, 0.906], [5.543, 4.385, 0.068], [2.198, 6.947, 8.059]], "O": [[5.068, 8.621, 2.826], [3.479, 1.205, 8.549], [2.236, 8.533, 1.056], [8.82, 6.518, 4.633], [10.849, 8.372, 0.317], [9.868, 2.372, 10.765], [7.813, 0.108, 3.176], [7.806, 1.214, 0.716], [10.483, 9.519, 8.155], [0.737, 3.163, 2.702], [5.61, 1.3, 5.772], [4.787, 0.457, 2.542], [10.07, 9.554, 5.593], [7.71, 8.593, 3.788], [3.831, 7.47, 9.488], [7.97, 0.771, 6.792], [11.052, 4.768, 9.465], [1.466, 10.915, 7.875], [10.698, 5.442, 5.968], [9.51, 10.41, 1.446], [0.853, 2.328, 9.315], [0.958, 6.637, 2.078], [7.398, 6.252, 2.664], [5.928, 6.048, 9.738], [3.079, 5.58, 5.985], [7.889, 9.744, 9.672], [5.585, 3.083, 2.192], [3.816, 2.307, 4.058], [5.916, 8.155, 8.277], [5.924, 0.948, 8.434], [10.08, 3.281, 4.574], [5.804, 8.366, 10.736], [8.205, 5.248, 6.872], [10.839, 0.92, 3.594], [3.152, 2.573, 1.587], [4.598, 6.34, 1.694], [9.538, 7.55, 2.496], [7.728, 3.842, 0.566], [3.919, 9.906, 7.709], [2.952, 7.532, 3.305], [8.283, 7.721, 0.218], [11.042, 0.042, 10.016], [1.306, 6.622, 10.444], [6.692, 3.166, 7.361], [1.448, 9.112, 9.74], [6.946, 9.952, 1.031], [1.367, 3.637, 5.444], [4.949, 6.471, 4.192], [10.733, 3.224, 7.252], [0.937, 8.979, 3.187], [4.889, 2.729, 9.944], [1.867, 4.38, 7.896], [0.958, 8.023, 6.718], [6.099, 9.588, 6.121], [6.949, 3.984, 4.887], [0.974, 1.588, 0.634], [4.169, 7.741, 6.402], [10.193, 5.846, 0.462], [1.316, 4.216, 0.415], [5.644, 5.525, 6.557], [3.114, 0.594, 6.01], [4.685, 0.243, 10.492], [9.484, 7.53, 7.023], [9.324, 2.769, 2.21], [3.772, 3.1, 6.493]], "P": [[8.257, 7.256, 3.385], [1.651, 7.878, 2.471], [4.781, 1.321, 9.458], [5.33, 7.401, 9.567], [4.471, 7.214, 2.879]], "Si": [[4.399, 2.046, 2.546], [6.662, 1.563, 7.075], [1.595, 2.906, 1.364], [2.548, 4.118, 6.422], [10.706, 8.651, 6.738], [9.707, 7.354, 0.85], [0.37, 5.335, 10.914], [0.058, 1.553, 10.498], [2.995, 0.034, 7.529], [8.072, 11.05, 1.582], [7.371, 8.993, 10.92], [10.97, 3.86, 5.775], [1.179, 8.148, 11.009], [0.495, 3.649, 8.497], [0.504, 10.21, 8.957], [10.584, 2.424, 3.258], [6.872, 4.442, 6.398], [4.086, 1.818, 5.545], [5.05, 8.924, 7.105], [8.673, 2.57, 0.654], [9.281, 6.196, 6.172], [4.515, 6.305, 5.752]], "Y": [[6.146, 10.315, 4.019], [10.18, 10.115, 3.496], [7.393, 4.027, 2.87]]}}, "structure_relaxed_by_dft": {"cubic_cell_side_angstrom": 11.175, "positions_angstrom": {"Ca": [[8.148, 9.947, 7.55], [4.498, 9.983, 0.88], [5.597, 4.402, 0.093], [2.195, 6.964, 8.035]], "O": [[5.007, 8.602, 2.783], [3.513, 1.243, 8.533], [2.216, 8.47, 1.053], [8.76, 6.617, 4.71], [10.822, 8.345, 0.326], [9.908, 2.391, 10.744], [7.754, 0.17, 3.164], [7.842, 1.184, 0.657], [10.458, 9.579, 8.123], [0.758, 3.141, 2.682], [5.605, 1.328, 5.826], [4.769, 0.435, 2.515], [9.979, 9.496, 5.577], [7.623, 8.558, 3.686], [3.819, 7.479, 9.481], [7.995, 0.818, 6.827], [11.008, 4.756, 9.44], [1.48, 10.936, 7.889], [10.659, 5.456, 5.931], [9.501, 10.383, 1.505], [0.867, 2.335, 9.261], [0.919, 6.588, 2.097], [7.45, 6.149, 2.7], [5.917, 6.062, 9.727], [3.06, 5.604, 5.936], [7.909, 9.708, 9.687], [5.635, 3.044, 2.203], [3.845, 2.293, 4.049], [5.897, 8.163, 8.272], [5.954, 0.955, 8.475], [10.052, 3.295, 4.52], [5.789, 8.367, 10.727], [8.182, 5.262, 6.905], [10.875, 0.905, 3.644], [3.188, 2.611, 1.583], [4.635, 6.293, 1.686], [9.535, 7.514, 2.529], [7.762, 3.831, 0.586], [3.931, 9.925, 7.711], [2.946, 7.426, 3.271], [8.243, 7.699, 0.278], [11.053, 0.047, 10.024], [1.279, 6.604, 10.415], [6.663, 3.193, 7.413], [1.419, 9.092, 9.72], [6.932, 9.951, 1.044], [1.343, 3.658, 5.396], [4.971, 6.486, 4.181], [10.702, 3.232, 7.208], [0.975, 8.931, 3.198], [4.91, 2.726, 9.982], [1.83, 4.408, 7.847], [0.956, 8.078, 6.725], [6.099, 9.601, 6.101], [6.943, 3.978, 4.925], [1.036, 1.591, 0.598], [4.16, 7.759, 6.382], [10.166, 5.823, 0.462], [1.31, 4.215, 0.394], [5.62, 5.542, 6.565], [3.103, 0.618, 6.006], [4.664, 0.242, 10.481], [9.504, 7.511, 7.108], [9.359, 2.685, 2.182], [3.751, 3.134, 6.47]], "P": [[8.237, 7.226, 3.393], [1.643, 7.813, 2.467], [4.795, 1.334, 9.469], [5.315, 7.408, 9.56], [4.469, 7.177, 2.855]], "Si": [[4.418, 2.034, 2.534], [6.671, 1.591, 7.11], [1.627, 2.915, 1.346], [2.521, 4.144, 6.376], [10.674, 8.656, 6.744], [9.683, 7.328, 0.875], [0.343, 5.318, 10.887], [0.097, 1.567, 10.465], [3.006, 0.061, 7.53], [8.065, 11.048, 1.59], [7.359, 8.977, 10.937], [10.937, 3.876, 5.73], [1.155, 8.127, 10.989], [0.471, 3.656, 8.455], [0.5, 10.22, 8.943], [10.606, 2.395, 3.246], [6.849, 4.457, 6.432], [4.088, 1.836, 5.551], [5.046, 8.937, 7.09], [8.697, 2.549, 0.626], [9.257, 6.214, 6.211], [4.507, 6.319, 5.734]], "Y": [[6.13, 10.279, 3.967], [10.258, 10.085, 3.51], [7.454, 3.922, 2.926]]}}, "run_times": ["melt and quench on the learned potential PET-MAD-S 1.6 (with VASP's single points, to correct its pressure), 6 runs (97 to 103 atoms): 5,949 to 8,069 s each on 4 vCPUs (AMD EPYC).", "r²SCAN+rVV10 relaxation in VASP, 6 runs (97 to 103 atoms): 403 to 2,114 s each on 16 vCPUs (AMD EPYC).", "r²SCAN response to a field in VASP, 4 runs (97 to 103 atoms): 1,231 to 2,361 s each on 16 vCPUs (AMD EPYC).", "r²SCAN+rVV10 force constants in VASP, 4 runs (97 to 103 atoms): 537 to 1,194 s each on 16 vCPUs (AMD EPYC, Intel Xeon).", "r²SCAN+rVV10 elastic constants in VASP, 6 runs (97 to 103 atoms): 746 to 1,258 s each on 16 vCPUs (AMD EPYC, Intel Xeon).", "HSE06 levels in VASP, 4 runs (97 to 103 atoms): 169 to 257 s each on 16 vCPUs (AMD EPYC, Intel Xeon).", "r²SCAN optical spectrum in VASP, 4 runs (97 to 103 atoms): 485 to 835 s each on 16 vCPUs (AMD EPYC).", "r²SCAN response to a field in VASP (again, by damped steps, as the Born charges had missed their sum rule), 2 runs (97 to 102 atoms): 2,901 to 3,381 s each on 16 vCPUs (AMD EPYC)."]}